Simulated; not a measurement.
{"formula": "SiOF2", "space_group": "Pnna", "property": "Seebeck coefficient against doping and temperature", "of": {"carriers": "holes"}, "method": {"name": "Boltzmann equation at a constant relaxation time, on HSE06's bands with spin–orbit coupling, as our own script fitted them to its levels and r²SCAN's", "program": "The DFT code and BoltzTraP2 26.3.1", "known_error": "In our only tests with gaps over 1 eV in r²SCAN, on three oxides and TiCoSb, whose gaps reach 2.2 eV, it fell short of all 14 measured coefficients, typically by a third. Our checks add no k-points between the lines that a note describes, so a value can occasionally be off by several times what they show, above all where many bands cross near an edge, as in a supercell."}, "notes": ["Each mass is that of one parabolic band with as many holes and the same conductivity or Seebeck coefficient.", "While one sign of carrier conducts, the coefficient depends on how the relaxation time changes with energy, and not on its length. The second set of values has scattering in proportion to the density of states, which in doped crystals missed measurements by more, nearly always falling short, and sometimes had the wrong sign.", "Doping only moves the Fermi level in the static crystal's bands, which is crude at 10²¹ per cm³. Phonon drag and polarons are left out, and whether the crystal can be so doped or so heated isn't calculated.", "The remaining notes are on the crystal's structure and ground state.", "The gap of a halide in r²SCAN+rVV10 is typically 25 to 35% too narrow, by our tests."], "caution": "Some of these results are doubtful; see the notes after them.", "structure": {"cell": {"a": 4.6, "b": 4.613, "c": 12.118}, "sites": [["Si", "4c", 0.25, 0, 0.1745], ["O", "4d", 0.1063, 0.25, 0.25], ["F", "8e", 0.0107, 0.6431, 0.3994]], "relaxed_in": "r²SCAN+rVV10", "starting_structure": "a calculated one from the Alexandria database"}, "values": {"net_doping_per_cm3": [1e+18, 1e+19, 1e+20, 1e+21], "seebeck_coefficient_microvolt_per_K": {"300 K": [780, 582, 384, 193], "600 K": [852, 653, 455, 258], "900 K": [878, 680, 481, 282]}, "seebeck_coefficient_with_scattering_by_density_of_states_microvolt_per_K": {"300 K": [756, 558, 362, 186], "600 K": [892, 693, 496, 305], "900 K": [924, 725, 527, 328]}, "seebeck_coefficient_by_axis_microvolt_per_K": {"a": {"300 K": [725, 527, 328, 123], "600 K": [764, 566, 367, 164], "900 K": [803, 604, 406, 208]}, "b": {"300 K": [798, 599, 401, 209], "600 K": [864, 665, 467, 269], "900 K": [885, 686, 488, 288]}, "c": {"300 K": [686, 488, 289, 88], "600 K": [null, null, null, null], "900 K": [null, null, null, null]}}, "conductivity_over_relaxation_time_1e18_per_ohm_m_s": {"300 K": [0.0027, 0.027, 0.26, 2.5], "600 K": [0.0023, 0.023, 0.23, 2.3], "900 K": [0.0023, 0.023, 0.23, 2.2]}, "conductivity_over_relaxation_time_by_axis_1e18_per_ohm_m_s": {"a": {"300 K": [0.0015, 0.015, 0.15, 1.2], "600 K": [0.00072, 0.0072, 0.071, 0.6], "900 K": [0.00047, 0.0047, 0.047, 0.41]}, "b": {"300 K": [0.0062, 0.062, 0.62, 6.1], "600 K": [0.0061, 0.061, 0.61, 6.1], "900 K": [0.0062, 0.062, 0.62, 6.3]}, "c": {"300 K": [0.00024, 0.0024, 0.023, 0.15], "600 K": [null, null, null, null], "900 K": [null, null, null, null]}}, "fermi_level_below_the_valence_band_top_eV": {"300 K": [-0.17, -0.12, -0.06, 0.01], "600 K": [-0.4, -0.28, -0.16, -0.04], "900 K": [-0.64, -0.46, -0.28, -0.09]}, "conductivity_mass_in_electron_masses": {"300 K": [11, 11, 11, 11], "600 K": [12, 12, 12, 12], "900 K": [12, 12, 13, 13]}, "seebeck_mass_in_electron_masses": {"300 K": [9.2, 9.2, 9.2, 9.0], "600 K": [8.0, 8.0, 8.0, 7.8], "900 K": [6.6, 6.6, 6.5, 6.3]}, "highest_power_factor_over_relaxation_time_1e10_W_per_m_K2_s": {"300 K": 9.3, "600 K": 15, "900 K": 18}, "doping_at_that_power_factor_per_cm3": {"300 K": 1e+21, "600 K": 1e+21, "900 K": 1e+21}, "seebeck_coefficient_at_that_power_factor_microvolt_per_K": {"300 K": 193, "600 K": 258, "900 K": 282}, "gap_of_these_bands_eV": 8.41}, "ground_state": {"method": "r²SCAN+rVV10", "program": "dft", "energy_above_hull_meV_per_atom": 63, "magnetic_order": "none"}, "notes_on_the_results": {"notes": ["The holes are so heavy that they may hop rather than move in bands, which the calculation assumes.", "The bands are r²SCAN's, corrected by a fit to HSE06's own levels at 41 k-points. Near the edges the fit misses a point that is left out of it by about 1 meV, on average.", "The bands have a gap of 8.41 eV, against a gap of 7.27 eV in r²SCAN with spin–orbit coupling.", "The sums count the calculated bands' states within 1.2 eV of the band edges, with BoltzTraP2's limit on the Fermi function's argument (fd._FD_XMAX) set to 60. For the second set, our script finds the mean squared velocity at each energy in bins of 0.005 meV, on up to eight randomly shifted k-meshes.", "BoltzTraP2 interpolated the bands from 266 k-points that symmetry leaves distinct, and misses further points near the edges by about 1 meV. The crystal's lattice planes lie up to 12.1 Å apart, so each k-point near a band edge was put on a line of 12 across the zone, at right angles to those planes. As a check, the sums were repeated with lines of half as many, and with a Fourier series that is smoother from one line to the next, each time with other random shifts. That changes the given tables of Seebeck coefficients and conductivities by 2% or less, with a coefficient's size taken as at least 86 μV/K and at most 500. The values along an axis are null wherever it conducts under 2% as well as the best, since the fit's errors of a few meV can exceed the bands' own dispersion along it.", "The values without an axis are for grains of all orientations side by side. It can conduct under 5% as well along c as it does at best, so the coefficient there is of little use.", "The highest power factor is sought among the dopings of 10¹⁷ to 10²¹ per cm³ that give the coefficient the carriers' own sign, and leave the Fermi level within 0.5 eV of the gap. At 300, 600 and 900 K it is still rising at one of those limits.", "The remaining notes are on the crystal's structure and ground state.", "The crystal lies 63 meV per atom above another structure of this formula, one from our own calculations in space group P2_12_12_1."]}, "run_times": {"this_property": ["r²SCAN single point, 2 runs (16 atoms): 7 s (32 k-points) and 14 s (168 k-points) on 4 vCPUs (AMD EPYC).", "r²SCAN single point with band energies (16 atoms, 32 k-points, bands at 69 k-points): 9 s on 16 vCPUs (AMD EPYC).", "r²SCAN single point with band energies (16 atoms, 32 k-points, bands at 4 k-points): 9 s on 4 vCPUs (AMD EPYC).", "r²SCAN+SOC single point with band energies, 4 runs (16 atoms, 32 k-points): from 9 s (bands at 8 k-points) to 18 s (bands at 46 k-points) on 16 vCPUs (Intel Xeon), summing to 53 s.", "Gaussian-process model of a hybrid's correction to the bands, 3 runs: 1 s each on 4 vCPUs (Intel Xeon), summing to 3 s.", "HSE06+SOC single point with band energies, 2 runs (16 atoms, 18 k-points, light settings): 95 s (bands at 15 k-points) and 2.0 min (bands at 18 k-points) on 16 vCPUs (Intel Xeon).", "r²SCAN+SOC single point with band energies, 2 runs (16 atoms, 32 k-points): 24 s (bands at 92 k-points) and 44 s (bands at 93 k-points) on 16 vCPUs (Intel Xeon).", "BoltzTraP2, band interpolation and Boltzmann transport, 3 runs (16 atoms, 8 bands): from 10 s (188 irreducible k-points) to 12 s (266 irreducible k-points) on 4 vCPUs (AMD EPYC), summing to 33 s.", "Together these used 96 vCPU-minutes."]}}